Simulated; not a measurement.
{"formula": "Ag2Zn3F8", "space_group": "C2/m", "property": "Seebeck coefficient against doping and temperature", "of": {"carriers": "holes"}, "method": {"name": "Boltzmann equation at a constant relaxation time, on HSE06's bands with spin–orbit coupling, as our own script fitted them to its levels and r²SCAN's", "program": "The DFT code and BoltzTraP2 26.3.1", "known_error": "In our only tests with gaps over 1 eV in r²SCAN, on three oxides and TiCoSb, whose gaps reach 2.2 eV, it fell short of all 14 measured coefficients, typically by a third."}, "notes": ["BoltzTraP2 interpolated the bands from 151 k-points that symmetry leaves distinct, and misses further points near the edges by about 1 meV.", "Each mass is that of one parabolic band with as many holes and the same conductivity or Seebeck coefficient.", "While one sign of carrier conducts, the coefficient depends on how the relaxation time changes with energy, and not on its length. The second set of values has scattering in proportion to the density of states, which in doped crystals missed measurements by more, nearly always falling short, and sometimes had the wrong sign.", "Doping only moves the Fermi level in the static crystal's bands, which is crude at 10²¹ per cm³. Phonon drag and polarons are left out, and whether the crystal can be so doped or so heated isn't calculated.", "The remaining notes are on the crystal's structure and ground state.", "r²SCAN puts Cu's and Ag's filled d levels too high, so such a compound's gap is typically 1 to 2 eV too narrow, and can close."], "caution": "Some of these results are doubtful; see the notes after them.", "structure": {"cell": {"a": 10.942, "b": 6.244, "c": 5.277, "beta": 92.03}, "sites": [["Ag", "4i", 0.2786, 0, 0.9839], ["Zn", "2a", 0, 0, 0], ["Zn", "4h", 0, 0.2585, 0.5], ["F", "4i", 0.0974, 0, 0.6749], ["F", "4i", 0.3969, 0, 0.3633], ["F", "8j", 0.0988, 0.223, 0.1886]], "relaxed_in": "r²SCAN", "starting_structure": "a calculated one from the Alexandria database"}, "values": {"net_doping_per_cm3": [1e+18, 1e+19, 1e+20, 1e+21], "seebeck_coefficient_microvolt_per_K": {"300 K": [778, 580, 382, 183], "600 K": [825, 627, 428, 229], "900 K": [854, 656, 457, 258]}, "seebeck_coefficient_with_scattering_by_density_of_states_microvolt_per_K": {"300 K": [745, 547, 350, 161], "600 K": [806, 607, 409, 210], "900 K": [840, 641, 443, 244]}, "seebeck_coefficient_by_axis_microvolt_per_K": {"best conducting": {"300 K": [773, 574, 376, 176], "600 K": [811, 612, 414, 212], "900 K": [833, 635, 436, 235]}, "second": {"300 K": [797, 598, 400, 203], "600 K": [861, 662, 464, 267], "900 K": [898, 699, 501, 303]}, "third": {"300 K": [828, 630, 433, 243], "600 K": [898, 700, 501, 302], "900 K": [912, 713, 514, 314]}}, "conductivity_over_relaxation_time_1e18_per_ohm_m_s": {"300 K": [0.0049, 0.049, 0.49, 4.6], "600 K": [0.0032, 0.032, 0.32, 3.0], "900 K": [0.0023, 0.023, 0.22, 2.1]}, "conductivity_over_relaxation_time_by_axis_1e18_per_ohm_m_s": {"best conducting": {"300 K": [0.012, 0.12, 1.2, 11], "600 K": [0.0073, 0.073, 0.72, 6.7], "900 K": [0.0047, 0.047, 0.46, 4.3]}, "second": {"300 K": [0.0022, 0.022, 0.22, 2.2], "600 K": [0.0018, 0.018, 0.18, 1.8], "900 K": [0.0015, 0.015, 0.15, 1.5]}, "third": {"300 K": [0.00053, 0.0053, 0.053, 0.54], "600 K": [0.00059, 0.0059, 0.059, 0.6], "900 K": [0.00056, 0.0056, 0.056, 0.56]}}, "fermi_level_below_the_valence_band_top_eV": {"300 K": [-0.18, -0.12, -0.06, 0.01], "600 K": [-0.41, -0.29, -0.17, -0.05], "900 K": [-0.66, -0.48, -0.3, -0.12]}, "conductivity_mass_in_electron_masses": {"300 K": [5.7, 5.7, 5.8, 6.1], "600 K": [8.7, 8.7, 8.8, 9.3], "900 K": [12, 12, 13, 13]}, "seebeck_mass_in_electron_masses": {"300 K": [9.1, 9.1, 9.0, 8.3], "600 K": [6.5, 6.5, 6.5, 6.1], "900 K": [5.4, 5.4, 5.4, 5.2]}, "highest_power_factor_over_relaxation_time_1e10_W_per_m_K2_s": {"300 K": 15, "600 K": 16, "900 K": 14}, "doping_at_that_power_factor_per_cm3": {"300 K": 1e+21, "600 K": 1e+21, "900 K": 1e+21}, "seebeck_coefficient_at_that_power_factor_microvolt_per_K": {"300 K": 183, "600 K": 229, "900 K": 258}, "gap_of_these_bands_eV": 3.53}, "ground_state": {"method": "r²SCAN", "program": "dft", "energy_above_hull_meV_per_atom": 57, "magnetic_order": "none"}, "notes_on_the_results": {"notes": ["The holes are so heavy that they may hop rather than move in bands, which the calculation assumes.", "The bands are r²SCAN's, corrected by a fit to HSE06's own levels at 42 k-points. Near the edges the fit misses a point that is left out of it by about 4 meV, on average.", "The bands have a gap of 3.53 eV, against a gap of 1.99 eV in r²SCAN with spin–orbit coupling.", "Within 0.3 eV of their top, the valence bands have maxima at Γ (one valley), at the zone-boundary point k = (1, 0, −0.5) (one valley, 0.12 eV lower), at Γ (one valley, 0.13 eV lower) and at Γ (one valley, 0.16 eV lower). Here k is in the reciprocal axes of the conventional cell. Valleys with a barrier of under 15 meV between them count as one.", "The values without an axis are for grains of all orientations side by side. In so low a symmetry the axes are the conductivity's principal ones, which are found anew at each doping and temperature. It can conduct under 5% as well along the third as it does at best, so the coefficient there is of little use.", "The highest power factor is sought among the dopings of 10¹⁷ to 10²¹ per cm³ that give the coefficient the carriers' own sign, and leave the Fermi level within 0.5 eV of the gap. At 300, 600 and 900 K it is still rising at one of those limits."]}, "run_times": {"this_property": ["r²SCAN+SOC single point with band energies, 5 runs (13 atoms, 50 k-points): from 7 s (bands at 12 k-points) to 17 s (bands at 79 k-points) on 16 vCPUs (AMD EPYC), summing to 60 s.", "Gaussian-process model of a hybrid's correction to the bands, 3 runs: 2 s each on 4 vCPUs (AMD EPYC), summing to 6 s.", "HSE06+SOC single point with band energies, 2 runs (13 atoms, 30 k-points, light settings): 62 s (bands at 12 k-points) and 74 s (bands at 18 k-points) on 16 vCPUs (AMD EPYC).", "BoltzTraP2, band interpolation and Boltzmann transport (13 atoms, 9 bands, 151 irreducible k-points): 7 s on 4 vCPUs (AMD EPYC).", "BoltzTraP2, band interpolation and search for valleys (13 atoms, 9 bands, 151 irreducible k-points): 3 s on 4 vCPUs (AMD EPYC).", "Together these used 53 vCPU-minutes."]}}